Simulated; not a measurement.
{"formula": "Rb6Cl5F", "space_group": "C2/m", "property": "band gap", "method": {"name": "HSE06, without phonons or spin–orbit coupling, but for the values that name the coupling", "program": "dft"}, "values": {"band_gap_eV": 6.31, "gap_type": "direct", "valence_top_at": "Γ", "conduction_bottom_at": "Γ", "least_direct_gap_eV": 6.31, "band_gap_with_spin_orbit_eV": 6.28}, "structure": {"cell": {"a": 7.84, "b": 13.568, "c": 7.819, "beta": 109.66}, "sites": [["Rb", "4i", 0.2733, 0, 0.7353], ["Rb", "8j", 0.2323, 0.3457, 0.7351], ["Cl", "2a", 0, 0, 0], ["Cl", "4g", 0, 0.3263, 0], ["Cl", "4h", 0, 0.1654, 0.5], ["F", "2d", 0, 0.5, 0.5]], "relaxed_in": "r²SCAN+rVV10", "starting_structure": "a calculated one from the Alexandria database"}, "ground_state": {"method": "r²SCAN+rVV10", "program": "dft", "energy_above_hull_meV_per_atom": 30, "band_gap_eV": 5.48, "magnetic_order": "none"}, "notes_on_the_results": {"notes": ["The gap with spin–orbit coupling is HSE06's, less the 0.03 eV that the coupling takes from the gap in r²SCAN on this structure."], "on_the_method": {"known_error": "In our tests on 19 halides to which it gave over 6 eV, HSE06 was 2 eV narrower than the measured gap on average."}}, "run_times": {"this_property": ["HSE06 single point with band energies (12 atoms, 18 k-points, bands at 4 k-points): 14 s on 16 vCPUs (Intel Xeon).", "r²SCAN single point (12 atoms, 3×3×3 k-mesh): 7 s on 4 vCPUs (Intel Xeon).", "r²SCAN single point (12 atoms, 5×5×5 k-mesh): 7 s on 16 vCPUs (Intel Xeon).", "r²SCAN single point with band energies (12 atoms, 3×3×3 k-mesh, bands at 80 k-points): 10 s on 16 vCPUs (Intel Xeon).", "r²SCAN single point with band energies (12 atoms, 3×3×3 k-mesh, bands at 5 k-points): 14 s on 4 vCPUs (Intel Xeon).", "r²SCAN+SOC single point with band energies (12 atoms, 3×3×3 k-mesh, with a search for the band edges over many further k-points): 10 s on 16 vCPUs (Intel Xeon).", "Together these used 12 vCPU-minutes.", "Of these, the runs added for a study of the band edges with spin–orbit coupling (methods run: r²SCAN, r²SCAN+SOC) used 8.6 vCPU-minutes.", "A calculation may also rest on runs that weren't added for it."]}}